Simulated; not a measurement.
{"material": "amorphous Ga₀.₇La₀.₃O₁.₅ on monolayer WS₂", "family": "amorphous insulators on monolayer channels", "design": {"channel": "WS2", "host": "Ga", "guest": "La", "share": 0.3, "nitrogen": 0}, "what": "one periodic stack of amorphous Ga₀.₇La₀.₃O₁.₅ and monolayer WS₂, with two interfaces", "formula": "Ga35La15W12H8O79S24", "method": "A stack is periodic, with one perfect trigonal prismatic sheet of 12 formula units between the two faces of a film of the insulator. The film was melted and quenched alone by the learned potential PET-MAD, with every mass set to 25 u, and four hydrogens on each face, which extra anions balance (two H₂O in an oxide). Restraints kept it within 21 Å, the anions apart, and each hydrogen on an anion near its face. That potential, with D3's dispersion, laid the sheet on the film and set the stack's height. Then r²SCAN+rVV10 relaxed its atoms for up to about eight steps at Γ, and r²SCAN at one other k-point lined up the sheet and the film's middle by the potentials at their atoms. The insulator's edges are medians over 6 cells of the glass alone, which PET-MAD quenched and r²SCAN relaxed. They are from PBE0 with 1/ε∞ of exact exchange, in one snapshot of PET-MAD's zero-point and 300 K vibrations. The sheet is cut from the 2H crystal, as r²SCAN+rVV10 relaxes that. Its edges are the free sheet's in HSE06, each moved as spin–orbit coupling moves r²SCAN's. The code is our DFT code, but for the crystal, the spin–orbit shifts and the glass's ε∞, which are VASP's.", "check_against_measurements": {"summary": "This method failed its check, against 20 barriers for holes by photoemission on MoS₂ and WS₂ of one or more layers. A change of insulator was 1.31 eV off (root mean square), where 0.5 was allowed and predicting no change gives 1.28. The values were 1.0 eV off, and the worst, one each of TiO₂ and ZnO, 2.5 eV. Three changes of channel on silica were 0.95 eV off, against 0.57. Six conduction edges by internal photoemission were from 0.4 eV too low to 1.4 eV too high. These figures are from before hydrogen was tethered to the anions in the melt. The channel's gap, which the barrier for electrons subtracts, is unchecked, as are the density, the permittivity and the bonds.", "properties": {}}, "caveats": ["The barriers rest on the dipoles of the film's faces, which the potential and the assumed amount of hydrogen set, and the standard errors leave that out. The potential feels no long-range field, and nothing keeps a film unpolarised. So a stack's barriers are for the film's middle, between faces whose own can differ by 2 eV. An insulator that is grown on a sheet may meet it quite differently, and its screening of the sheet's gap isn't included.", "A stack has a gap if r²SCAN gives it over 0.3 eV at its one k-point. The others are averaged in, and the mean is unsound if they are the majority.", "By our own rule, a cell is partly crystallised if its cations' strongest Bragg peak is over half a perfect crystal's. Glassy ones have 0.15 to 0.4 of it, and some lie between.", "The hybrid's gaps of these glasses can miss those of real films by about 2 eV either way. Silica's is 9.9 eV against a measured 8.9 (Afanas'ev and Stesmans, 2000).", "The quick quench leaves defects in some films, such as molecules of water, or silicon with under four anions."], "this_stack": {"electron_barrier_ev": 0.975, "hole_barrier_ev": 2.001, "r2scan_gap_at_one_k_point_ev": 2.378}, "mean_of_all_stacks": {"electron_barrier_ev": 1.283, "hole_barrier_ev": 1.693, "percent_with_a_gap": 100.0}, "partly_crystallised": false, "strongest_bragg_peak_of_the_cations": 0.222, "closest_pair_across_without_hydrogen": {"atoms": "S–O", "angstrom": 2.92}, "hydrogens_on_no_anion": 0, "quench_ps": 15.0, "structure_from_learned_potential": {"lattice_angstrom": [[10.97, 0.0, 0.0], [-5.485, 9.5, 0.0], [0.0, 0.0, 26.162]], "sites_fractional": [["W", 0.1805, 0.6558, 0.0605], ["S", 0.8481, 0.3221, 0.0006], ["S", 0.8498, 0.3238, 0.1205], ["W", 0.3489, 0.9894, 0.0611], ["S", 0.0148, 0.6564, 0.0007], ["S", 0.0146, 0.6553, 0.1204], ["W", 0.1815, 0.1558, 0.0608], ["S", 0.8484, 0.8229, 0.001], ["S", 0.8473, 0.8222, 0.1207], ["W", 0.3486, 0.4887, 0.0598], ["S", 0.015, 0.1553, 0.0008], ["S", 0.0164, 0.1576, 0.1205], ["W", 0.5156, 0.8224, 0.061], ["S", 0.1806, 0.4887, 0.0002], ["S", 0.1819, 0.4894, 0.1188], ["W", 0.5157, 0.3211, 0.0598], ["S", 0.18, 0.9875, 0.0023], ["S", 0.1816, 0.9897, 0.1207], ["W", 0.6819, 0.6564, 0.0604], ["S", 0.3488, 0.3212, 0.0002], ["S", 0.3503, 0.3224, 0.1189], ["W", 0.8489, 0.9893, 0.0611], ["S", 0.5156, 0.6567, 0.0007], ["S", 0.5138, 0.6542, 0.1201], ["W", 0.683, 0.1559, 0.0611], ["S", 0.3486, 0.8228, 0.0016], ["S", 0.3477, 0.8218, 0.1204], ["W", 0.8493, 0.4892, 0.0604], ["S", 0.5169, 0.1542, 0.0013], ["S", 0.5158, 0.1567, 0.1203], ["W", 0.0136, 0.8214, 0.0613], ["S", 0.6826, 0.4897, 0.0006], ["S", 0.6811, 0.488, 0.1193], ["W", 0.0143, 0.3219, 0.0603], ["S", 0.6828, 0.9891, 0.0016], ["S", 0.6817, 0.9888, 0.1209], ["O", 0.192, 0.8254, 0.2833], ["O", 0.0766, 0.2865, 0.8011], ["O", 0.1899, 0.292, 0.4982], ["Ga", 0.3378, 0.48, 0.498], ["O", 0.2744, 0.5247, 0.5572], ["La", 0.6879, 0.474, 0.3134], ["O", 0.3531, 0.2579, 0.6815], ["Ga", 0.7981, 0.8595, 0.4406], ["O", 0.9551, 0.9883, 0.8596], ["O", 0.2897, 0.4179, 0.2126], ["O", 0.8613, 0.9837, 0.4939], ["Ga", 0.1996, 0.2672, 0.6667], ["Ga", 0.9585, 0.9422, 0.7025], ["O", 0.1509, 0.2026, 0.5999], ["Ga", 0.7252, 0.1955, 0.3985], ["O", 0.7186, 0.9917, 0.575], ["Ga", 0.1936, 0.9004, 0.7905], ["Ga", 0.6441, 0.7339, 0.6546], ["Ga", 0.9251, 0.4845, 0.6844], ["Ga", 0.9133, 0.2626, 0.3077], ["La", 0.5849, 0.4091, 0.6969], ["Ga", 0.8976, 0.8684, 0.8076], ["O", 0.7954, 0.7717, 0.3205], ["La", 0.1038, 0.4981, 0.8425], ["O", 0.5307, 0.5519, 0.5063], ["La", 0.0511, 0.8537, 0.3569], ["O", 0.4916, 0.7407, 0.633], ["O", 0.864, 0.432, 0.8199], ["Ga", 0.0334, 0.2875, 0.7345], ["O", 0.0126, 0.544, 0.5217], ["La", 0.7458, 0.1487, 0.6389], ["O", 0.2173, 0.2875, 0.8824], ["O", 0.0789, 0.9232, 0.6509], ["O", 0.8027, 0.6919, 0.4523], ["La", 0.2927, 0.2479, 0.2781], ["O", 0.0391, 0.8382, 0.5248], ["O", 0.9501, 0.2861, 0.5745], ["Ga", 0.9471, 0.4956, 0.3814], ["O", 0.3038, 0.8654, 0.6229], ["O", 0.7783, 0.677, 0.8146], ["O", 0.5603, 0.9343, 0.4871], ["Ga", 0.8632, 0.4009, 0.5579], ["O", 0.2711, 0.7902, 0.4928], ["O", 0.8075, 0.3287, 0.2755], ["O", 0.0481, 0.2566, 0.2693], ["Ga", 0.1565, 0.6113, 0.4722], ["O", 0.0068, 0.3709, 0.3679], ["O", 0.5045, 0.3179, 0.5766], ["La", 0.4271, 0.2783, 0.8422], ["O", 0.3398, 0.0722, 0.9074], ["O", 0.2878, 0.9215, 0.7264], ["O", 0.0751, 0.7101, 0.8155], ["O", 0.539, 0.155, 0.6626], ["Ga", 0.7396, 0.0719, 0.509], ["O", 0.5672, 0.6416, 0.7156], ["O", 0.8175, 0.4072, 0.6271], ["O", 0.8915, 0.3116, 0.7117], ["O", 0.9203, 0.9726, 0.3886], ["O", 0.2372, 0.0526, 0.3313], ["Ga", 0.108, 0.6388, 0.2781], ["Ga", 0.6061, 0.6439, 0.7842], ["La", 0.0511, 0.2137, 0.4194], ["O", 0.6981, 0.2188, 0.5429], ["O", 0.7566, 0.3751, 0.3869], ["O", 0.3689, 0.7933, 0.3741], ["Ga", 0.5002, 0.8967, 0.4207], ["Ga", 0.6506, 0.7089, 0.27], ["O", 0.5978, 0.2221, 0.8699], ["O", 0.3011, 0.6561, 0.8918], ["O", 0.8281, 0.1933, 0.4535], ["O", 0.6101, 0.8453, 0.2898], ["Ga", 0.6819, 0.9595, 0.7741], ["Ga", 0.482, 0.0587, 0.7248], ["O", 0.365, 0.1058, 0.2311], ["O", 0.7433, 0.6452, 0.2281], ["O", 0.1033, 0.6361, 0.6842], ["O", 0.2307, 0.5697, 0.2945], ["O", 0.8261, 0.5426, 0.7257], ["O", 0.2541, 0.3119, 0.368], ["O", 0.2649, 0.5413, 0.4462], ["O", 0.1907, 0.4163, 0.6945], ["O", 0.5761, 0.7856, 0.8112], ["O", 0.4992, 0.5294, 0.2865], ["O", 0.0259, 0.6353, 0.4314], ["O", 0.7721, 0.519, 0.5312], ["Ga", 0.1302, 0.3364, 0.5609], ["La", 0.4132, 0.9902, 0.3018], ["Ga", 0.9307, 0.6584, 0.496], ["O", 0.2241, 0.0873, 0.8091], ["O", 0.8173, 0.9188, 0.7549], ["La", 0.392, 0.2125, 0.3987], ["O", 0.5601, 0.219, 0.7662], ["Ga", 0.7488, 0.9133, 0.3424], ["Ga", 0.4718, 0.0354, 0.8795], ["O", 0.5158, 0.4544, 0.7874], ["Ga", 0.1623, 0.8204, 0.6701], ["Ga", 0.542, 0.228, 0.5229], ["O", 0.5739, 0.9561, 0.72], ["O", 0.3742, 0.0571, 0.5287], ["Ga", 0.2168, 0.925, 0.4909], ["Ga", 0.147, 0.437, 0.2414], ["O", 0.4964, 0.2576, 0.3165], ["Ga", 0.7101, 0.2535, 0.8117], ["O", 0.6381, 0.8333, 0.404], ["La", 0.3885, 0.5853, 0.3578], ["O", 0.3695, 0.9198, 0.8233], ["O", 0.1942, 0.9945, 0.432], ["Ga", 0.6301, 0.5176, 0.4513], ["La", 0.9404, 0.9659, 0.5739], ["Ga", 0.4079, 0.7705, 0.8366], ["O", 0.5568, 0.3268, 0.4663], ["O", 0.6557, 0.5892, 0.6242], ["O", 0.8184, 0.8899, 0.6518], ["Ga", 0.8924, 0.6026, 0.7908], ["O", 0.9624, 0.6042, 0.3258], ["O", 0.5509, 0.4947, 0.3896], ["La", 0.3317, 0.1002, 0.615], ["O", 0.0329, 0.1377, 0.7004], ["O", 0.2871, 0.6273, 0.7906], ["O", 0.5329, 0.9112, 0.8955], ["O", 0.7442, 0.1096, 0.8147], ["O", 0.7858, 0.1083, 0.3457], ["O", 0.5349, 0.0744, 0.3958], ["O", 0.0175, 0.8656, 0.7558], ["Ga", 0.6137, 0.5055, 0.563], ["La", 0.4272, 0.813, 0.5615], ["Ga", 0.0992, 0.1477, 0.8349], ["La", 0.3408, 0.6685, 0.7029], ["O", 0.0394, 0.5149, 0.2236], ["H", 0.8729, 0.3915, 0.2489], ["H", 0.3022, 0.0399, 0.206], ["H", 0.3787, 0.4961, 0.2246], ["H", 0.6966, 0.5998, 0.1967], ["H", 0.2462, 0.9933, 0.9113], ["H", 0.2001, 0.2551, 0.9175], ["H", 0.3355, 0.7004, 0.9246], ["H", 0.6325, 0.9556, 0.8879]]}, "structure_after_r2scan": {"lattice_angstrom": [[10.97, 0.0, 0.0], [-5.485, 9.5, 0.0], [0.0, 0.0, 26.162]], "sites_fractional": [["W", 0.1822, 0.6352, 0.0617], ["S", 0.8499, 0.3014, 0.0015], ["S", 0.851, 0.3025, 0.1219], ["W", 0.3506, 0.9693, 0.0622], ["S", 0.0165, 0.635, 0.0012], ["S", 0.016, 0.6351, 0.1218], ["W", 0.1835, 0.1352, 0.0616], ["S", 0.8496, 0.8018, 0.0014], ["S", 0.8501, 0.8019, 0.1217], ["W", 0.3499, 0.4682, 0.0614], ["S", 0.0167, 0.1349, 0.0015], ["S", 0.0175, 0.1358, 0.1218], ["W", 0.5173, 0.802, 0.0622], ["S", 0.1826, 0.4684, 0.0014], ["S", 0.1828, 0.4687, 0.1207], ["W", 0.517, 0.3007, 0.0612], ["S", 0.182, 0.9669, 0.0026], ["S", 0.182, 0.9677, 0.1216], ["W", 0.6834, 0.6354, 0.0616], ["S", 0.3504, 0.3015, 0.0015], ["S", 0.3511, 0.3016, 0.1211], ["W", 0.8507, 0.9684, 0.0618], ["S", 0.5168, 0.6358, 0.0016], ["S", 0.5159, 0.634, 0.1218], ["W", 0.6843, 0.1352, 0.0621], ["S", 0.3506, 0.8029, 0.0028], ["S", 0.3495, 0.8015, 0.1222], ["W", 0.8508, 0.4686, 0.0615], ["S", 0.5184, 0.1339, 0.0021], ["S", 0.5178, 0.1357, 0.122], ["W", 0.0153, 0.8006, 0.0616], ["S", 0.6838, 0.4687, 0.0015], ["S", 0.6832, 0.4673, 0.1211], ["W", 0.0164, 0.3017, 0.0615], ["S", 0.6845, 0.9684, 0.0023], ["S", 0.6843, 0.9684, 0.1222], ["O", 0.1907, 0.8264, 0.2822], ["O", 0.0795, 0.296, 0.8024], ["O", 0.1857, 0.2991, 0.4991], ["Ga", 0.3358, 0.4858, 0.4983], ["O", 0.2761, 0.5327, 0.558], ["La", 0.6834, 0.4754, 0.313], ["O", 0.3547, 0.268, 0.6811], ["Ga", 0.7953, 0.8629, 0.4405], ["O", 0.9599, 0.9979, 0.8593], ["O", 0.2996, 0.4259, 0.2153], ["O", 0.8602, 0.9882, 0.4934], ["Ga", 0.1985, 0.2739, 0.6682], ["Ga", 0.9582, 0.9485, 0.7025], ["O", 0.1472, 0.2092, 0.6013], ["Ga", 0.7244, 0.1998, 0.3983], ["O", 0.7217, 1.0, 0.5746], ["Ga", 0.1945, 0.9061, 0.7895], ["Ga", 0.6445, 0.7466, 0.6532], ["Ga", 0.9254, 0.4912, 0.6841], ["Ga", 0.9127, 0.2646, 0.3076], ["La", 0.5902, 0.4181, 0.692], ["Ga", 0.9013, 0.8764, 0.8078], ["O", 0.7935, 0.7757, 0.3201], ["La", 0.1023, 0.5079, 0.8416], ["O", 0.5288, 0.5566, 0.505], ["La", 0.047, 0.8533, 0.3572], ["O", 0.4907, 0.7523, 0.6324], ["O", 0.864, 0.4391, 0.818], ["Ga", 0.0314, 0.2936, 0.736], ["O", 0.0121, 0.5495, 0.5199], ["La", 0.7451, 0.1542, 0.6386], ["O", 0.2287, 0.2936, 0.8817], ["O", 0.0792, 0.9315, 0.6513], ["O", 0.801, 0.6958, 0.4522], ["La", 0.2855, 0.2419, 0.279], ["O", 0.037, 0.8423, 0.5251], ["O", 0.9506, 0.2986, 0.5763], ["Ga", 0.9452, 0.4989, 0.38], ["O", 0.2995, 0.8732, 0.6212], ["O", 0.78, 0.6853, 0.8145], ["O", 0.5586, 0.9378, 0.4874], ["Ga", 0.8617, 0.4088, 0.558], ["O", 0.27, 0.799, 0.4897], ["O", 0.8056, 0.3286, 0.275], ["O", 0.0486, 0.2573, 0.2699], ["Ga", 0.1548, 0.6189, 0.4698], ["O", 0.0051, 0.3735, 0.3679], ["O", 0.5047, 0.3269, 0.5772], ["La", 0.4345, 0.2879, 0.837], ["O", 0.3439, 0.0837, 0.9089], ["O", 0.2891, 0.9261, 0.7256], ["O", 0.075, 0.7166, 0.8149], ["O", 0.5364, 0.1597, 0.6607], ["Ga", 0.7375, 0.0769, 0.5088], ["O", 0.568, 0.6513, 0.7136], ["O", 0.8137, 0.4155, 0.6275], ["O", 0.8909, 0.3184, 0.7118], ["O", 0.9179, 0.9752, 0.3882], ["O", 0.2363, 0.0508, 0.3322], ["Ga", 0.106, 0.6396, 0.2773], ["Ga", 0.6114, 0.6544, 0.7817], ["La", 0.0498, 0.2155, 0.4198], ["O", 0.6971, 0.2247, 0.5434], ["O", 0.7547, 0.3788, 0.3864], ["O", 0.3679, 0.7979, 0.3736], ["Ga", 0.498, 0.9003, 0.4209], ["Ga", 0.6484, 0.7146, 0.2704], ["O", 0.6009, 0.2283, 0.8677], ["O", 0.3047, 0.6612, 0.8914], ["O", 0.8263, 0.1977, 0.4537], ["O", 0.6088, 0.8521, 0.2898], ["Ga", 0.6829, 0.9651, 0.773], ["Ga", 0.4824, 0.0647, 0.7232], ["O", 0.3557, 0.0984, 0.2303], ["O", 0.7327, 0.6468, 0.2261], ["O", 0.1036, 0.6429, 0.6838], ["O", 0.2275, 0.5709, 0.2959], ["O", 0.8269, 0.5517, 0.7247], ["O", 0.2521, 0.3113, 0.3683], ["O", 0.2667, 0.5502, 0.4464], ["O", 0.1896, 0.4232, 0.6958], ["O", 0.575, 0.7917, 0.8101], ["O", 0.4968, 0.5355, 0.2868], ["O", 0.0242, 0.6422, 0.4291], ["O", 0.7724, 0.5247, 0.5318], ["Ga", 0.1293, 0.345, 0.5622], ["La", 0.4129, 0.989, 0.302], ["Ga", 0.9296, 0.6631, 0.4956], ["O", 0.2264, 0.0925, 0.8086], ["O", 0.8147, 0.9181, 0.7549], ["La", 0.3912, 0.2129, 0.3992], ["O", 0.5633, 0.2256, 0.764], ["Ga", 0.7473, 0.9179, 0.3426], ["Ga", 0.4717, 0.0439, 0.879], ["O", 0.5237, 0.4642, 0.7833], ["Ga", 0.1609, 0.8266, 0.6695], ["Ga", 0.5418, 0.2353, 0.5236], ["O", 0.5768, 0.9646, 0.7188], ["O", 0.3723, 0.065, 0.5288], ["Ga", 0.2146, 0.9329, 0.491], ["Ga", 0.1518, 0.439, 0.2425], ["O", 0.4936, 0.2583, 0.3159], ["Ga", 0.7132, 0.2593, 0.8093], ["O", 0.6356, 0.8364, 0.404], ["La", 0.3862, 0.5876, 0.3586], ["O", 0.3688, 0.9261, 0.8239], ["O", 0.1873, 0.0047, 0.4335], ["Ga", 0.6288, 0.5213, 0.4502], ["La", 0.9403, 0.9722, 0.5731], ["Ga", 0.4088, 0.7775, 0.8362], ["O", 0.5566, 0.3322, 0.4664], ["O", 0.6576, 0.6039, 0.6217], ["O", 0.819, 0.9033, 0.6518], ["Ga", 0.8919, 0.6102, 0.79], ["O", 0.9584, 0.6063, 0.3241], ["O", 0.5509, 0.4978, 0.3884], ["La", 0.3287, 0.1085, 0.6148], ["O", 0.0355, 0.1443, 0.7035], ["O", 0.2871, 0.6367, 0.7899], ["O", 0.535, 0.9214, 0.8955], ["O", 0.7524, 0.1188, 0.8121], ["O", 0.7836, 0.1116, 0.3459], ["O", 0.5338, 0.0781, 0.3961], ["O", 0.0192, 0.8726, 0.7556], ["Ga", 0.6129, 0.5136, 0.5617], ["La", 0.4193, 0.8167, 0.5607], ["Ga", 0.1048, 0.1571, 0.8348], ["La", 0.3403, 0.6743, 0.7025], ["O", 0.0428, 0.5146, 0.2226], ["H", 0.8691, 0.3894, 0.2478], ["H", 0.2817, 0.0195, 0.2121], ["H", 0.3852, 0.4946, 0.234], ["H", 0.6706, 0.5917, 0.1987], ["H", 0.2471, 0.0102, 0.9051], ["H", 0.2186, 0.2586, 0.9163], ["H", 0.3396, 0.7066, 0.924], ["H", 0.635, 0.9654, 0.8884]]}, "definitions": "The barrier for holes is the channel's valence edge less the insulator's, and that for electrons is the insulator's conduction edge less the channel's. By our own rule, the glass's valence edge passes over one filled level for every 20 anions, which in oxides usually puts it 0.2 to 0.7 eV under the highest, and with nitrogen can put it further. Its conduction edge passes over up to as many empty levels that are spread over fewer than ten atoms.", "run_times": ["r²SCAN and HSE06 on the channel in our DFT code, 2 runs (3 to 12 atoms): 22 to 28 s each on 16 vCPUs (AMD EPYC, Intel Xeon).", "melt, quench and vibrations of the glass with PET-MAD, 6 runs (110 atoms): 2,266 to 2,457 s each on 4 vCPUs (AMD EPYC).", "r²SCAN relaxation of the glass in our DFT code, 6 runs (110 atoms): 172 to 294 s each on 16 vCPUs (AMD EPYC, Intel Xeon).", "levels of the glass in our DFT code, once with HSE06 and twice with dielectric-dependent PBE0, 6 runs (110 atoms): 344 to 837 s each on 16 vCPUs (AMD EPYC, Intel Xeon).", "melt and quench of the film with PET-MAD, 16 runs (137 atoms): 1,818 to 2,913 s each on 4 vCPUs (AMD EPYC).", "relaxation of the sheet on the film with PET-MAD and D3, 16 runs (173 atoms): 175 to 677 s each on 4 vCPUs (AMD EPYC, Intel Xeon).", "r²SCAN+rVV10 relaxation of the stack in our DFT code, 16 runs (173 atoms): 71 to 348 s each on 16 vCPUs (AMD EPYC, Intel Xeon)."]}